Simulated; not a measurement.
{"material": "amorphous Ga₀.₉Ta₀.₁O₁.₆ on monolayer MoSe₂", "family": "amorphous insulators on monolayer channels", "design": {"channel": "MoSe2", "host": "Ga", "guest": "Ta", "share": 0.1, "nitrogen": 0}, "what": "one periodic stack of amorphous Ga₀.₉Ta₀.₁O₁.₆ and monolayer MoSe₂, with two interfaces", "formula": "Ga49Mo12Ta5H8O90Se24", "method": "A stack is periodic, with one perfect trigonal prismatic sheet of 12 formula units between the two faces of a film of the insulator. The film was melted and quenched alone by the learned potential PET-MAD, with every mass set to 25 u, and four hydrogens on each face, which extra anions balance (two H₂O in an oxide). Restraints kept it within 21 Å, the anions apart, and each hydrogen on an anion near its face. That potential, with D3's dispersion, laid the sheet on the film and set the stack's height. Then r²SCAN+rVV10 relaxed its atoms for up to about eight steps at Γ, and r²SCAN at one other k-point lined up the sheet and the film's middle by the potentials at their atoms. The insulator's edges are medians over 6 cells of the glass alone, which PET-MAD quenched and r²SCAN relaxed. They are from PBE0 with 1/ε∞ of exact exchange, in one snapshot of PET-MAD's zero-point and 300 K vibrations. The sheet is cut from the 2H crystal, as r²SCAN+rVV10 relaxes that. Its edges are the free sheet's in HSE06, each moved as spin–orbit coupling moves r²SCAN's. The code is our DFT code, but for the crystal, the spin–orbit shifts and the glass's ε∞, which are VASP's.", "check_against_measurements": {"summary": "This method failed its check, against 20 barriers for holes by photoemission on MoS₂ and WS₂ of one or more layers. A change of insulator was 1.31 eV off (root mean square), where 0.5 was allowed and predicting no change gives 1.28. The values were 1.0 eV off, and the worst, one each of TiO₂ and ZnO, 2.5 eV. Three changes of channel on silica were 0.95 eV off, against 0.57. Six conduction edges by internal photoemission were from 0.4 eV too low to 1.4 eV too high. These figures are from before hydrogen was tethered to the anions in the melt. The channel's gap, which the barrier for electrons subtracts, is unchecked, as are the density, the permittivity and the bonds.", "properties": {}}, "caveats": ["The barriers rest on the dipoles of the film's faces, which the potential and the assumed amount of hydrogen set, and the standard errors leave that out. The potential feels no long-range field, and nothing keeps a film unpolarised. So a stack's barriers are for the film's middle, between faces whose own can differ by 2 eV. An insulator that is grown on a sheet may meet it quite differently, and its screening of the sheet's gap isn't included.", "A stack has a gap if r²SCAN gives it over 0.3 eV at its one k-point. The others are averaged in, and the mean is unsound if they are the majority.", "By our own rule, a cell is partly crystallised if its cations' strongest Bragg peak is over half a perfect crystal's. Glassy ones have 0.15 to 0.4 of it, and some lie between.", "The hybrid's gaps of these glasses can miss those of real films by about 2 eV either way. Silica's is 9.9 eV against a measured 8.9 (Afanas'ev and Stesmans, 2000).", "The quick quench leaves defects in some films, such as molecules of water, or silicon with under four anions."], "this_stack": {"electron_barrier_ev": -0.7, "hole_barrier_ev": 3.9, "r2scan_gap_at_one_k_point_ev": 1.119}, "mean_of_all_stacks": {"electron_barrier_ev": 0.039, "hole_barrier_ev": 3.161, "percent_with_a_gap": 100.0}, "partly_crystallised": false, "strongest_bragg_peak_of_the_cations": 0.316, "closest_pair_across_without_hydrogen": {"atoms": "Se–O", "angstrom": 3.05}, "hydrogens_on_no_anion": 0, "oxygens_with_two_or_more_hydrogens": 1, "quench_ps": 15.9, "structure_from_learned_potential": {"lattice_angstrom": [[11.46, 0.0, 0.0], [-5.73, 9.924, 0.0], [0.0, 0.0, 25.578]], "sites_fractional": [["Mo", 0.1548, 0.7068, 0.0552], ["Se", 0.8232, 0.374, 0.9888], ["Se", 0.82, 0.3701, 0.1183], ["Mo", 0.3209, 0.0391, 0.0532], ["Se", 0.9892, 0.7088, 0.9914], ["Se", 0.9872, 0.7056, 0.1198], ["Mo", 0.1546, 0.2049, 0.0541], ["Se", 0.8224, 0.8716, 0.9891], ["Se", 0.8198, 0.8729, 0.119], ["Mo", 0.3215, 0.5391, 0.0541], ["Se", 0.9892, 0.2062, 0.9888], ["Se", 0.9879, 0.2042, 0.1187], ["Mo", 0.4884, 0.8733, 0.0522], ["Se", 0.1536, 0.5404, 0.9909], ["Se", 0.1545, 0.5378, 0.1193], ["Mo", 0.4887, 0.3722, 0.0532], ["Se", 0.1532, 0.0384, 0.9892], ["Se", 0.1569, 0.0409, 0.1194], ["Mo", 0.6549, 0.706, 0.0538], ["Se", 0.3213, 0.3716, 0.9895], ["Se", 0.3225, 0.3727, 0.1185], ["Mo", 0.8224, 0.0391, 0.0531], ["Se", 0.4878, 0.7042, 0.9884], ["Se", 0.4879, 0.7084, 0.1172], ["Mo", 0.655, 0.2052, 0.0521], ["Se", 0.3188, 0.871, 0.9884], ["Se", 0.3241, 0.8746, 0.1184], ["Mo", 0.822, 0.539, 0.0542], ["Se", 0.4875, 0.2055, 0.9877], ["Se", 0.4895, 0.2055, 0.1167], ["Mo", 0.9887, 0.8742, 0.0553], ["Se", 0.6563, 0.5401, 0.9891], ["Se", 0.6546, 0.5381, 0.1181], ["Mo", 0.9878, 0.371, 0.0542], ["Se", 0.656, 0.0388, 0.9872], ["Se", 0.6553, 0.0398, 0.1165], ["O", 0.6127, 0.0429, 0.4893], ["O", 0.1235, 0.1565, 0.5497], ["Ta", 0.7276, 0.4054, 0.3216], ["O", 0.3102, 0.5768, 0.6057], ["O", 0.8434, 0.3329, 0.6335], ["O", 0.5267, 0.2391, 0.6608], ["Ga", 0.8306, 0.5659, 0.8403], ["O", 0.5743, 0.9565, 0.3391], ["O", 0.9897, 0.4032, 0.8799], ["O", 0.0918, 0.3113, 0.6546], ["O", 0.9249, 0.8678, 0.4525], ["Ga", 0.0193, 0.0234, 0.4971], ["O", 0.3718, 0.6594, 0.7987], ["Ga", 0.3287, 0.5116, 0.3289], ["O", 0.6225, 0.0338, 0.6706], ["Ga", 0.5075, 0.8192, 0.8238], ["Ga", 0.3378, 0.6249, 0.728], ["O", 0.1918, 0.1, 0.4662], ["Ga", 0.0436, 0.3232, 0.486], ["O", 0.5594, 0.4008, 0.7614], ["O", 0.4385, 0.6928, 0.3059], ["Ta", 0.6498, 0.0606, 0.2811], ["O", 0.2791, 0.1852, 0.3486], ["O", 0.6659, 0.4969, 0.8675], ["O", 0.8439, 0.0449, 0.6824], ["Ga", 0.0365, 0.2115, 0.5939], ["O", 0.1869, 0.6482, 0.3733], ["O", 0.989, 0.0578, 0.3406], ["O", 0.7816, 0.1489, 0.8343], ["O", 0.2779, 0.2067, 0.714], ["O", 0.1361, 0.225, 0.2485], ["Ga", 0.5027, 0.7861, 0.3726], ["O", 0.9067, 0.4549, 0.3292], ["O", 0.1369, 0.391, 0.3307], ["O", 0.1634, 0.5439, 0.7023], ["O", 0.4976, 0.4556, 0.6542], ["Ga", 0.9963, 0.7689, 0.4137], ["Ga", 0.5301, 0.4638, 0.2462], ["O", 0.4708, 0.9598, 0.8264], ["Ta", 0.5462, 0.3584, 0.6085], ["O", 0.3972, 0.4175, 0.2966], ["Ga", 0.5077, 0.8486, 0.5001], ["Ta", 0.2157, 0.0316, 0.6963], ["Ga", 0.423, 0.3826, 0.7176], ["Ga", 0.0202, 0.8608, 0.604], ["O", 0.1223, 0.7739, 0.467], ["O", 0.6379, 0.612, 0.4614], ["Ga", 0.4995, 0.0808, 0.6932], ["Ga", 0.2803, 0.2235, 0.2756], ["O", 0.3685, 0.028, 0.5162], ["O", 0.0016, 0.4064, 0.4304], ["O", 0.1047, 0.3621, 0.7974], ["O", 0.4324, 0.2751, 0.2307], ["O", 0.2414, 0.3951, 0.4832], ["O", 0.6158, 0.9177, 0.235], ["O", 0.3344, 0.9849, 0.6473], ["O", 0.899, 0.5259, 0.5228], ["O", 0.8569, 0.2878, 0.5104], ["Ga", 0.569, 0.7471, 0.2537], ["Ga", 0.4207, 0.2576, 0.3929], ["O", 0.1894, 0.0173, 0.2729], ["Ga", 0.2322, 0.7069, 0.4388], ["O", 0.939, 0.7304, 0.6531], ["O", 0.7364, 0.4824, 0.6014], ["O", 0.8504, 0.0929, 0.5762], ["Ga", 0.7804, 0.9791, 0.8329], ["Ga", 0.1284, 0.4867, 0.6309], ["O", 0.436, 0.3644, 0.4509], ["Ga", 0.7947, 0.3565, 0.5654], ["O", 0.4302, 0.8498, 0.5673], ["O", 0.4471, 0.6495, 0.5081], ["O", 0.3535, 0.0178, 0.7424], ["O", 0.7407, 0.7962, 0.2855], ["O", 0.4956, 0.1905, 0.8379], ["O", 0.7515, 0.7752, 0.7134], ["Ta", 0.6849, 0.8889, 0.6994], ["O", 0.8241, 0.5323, 0.7113], ["Ga", 0.0238, 0.9047, 0.8108], ["Ga", 0.2679, 0.991, 0.4528], ["O", 0.0468, 0.5809, 0.6087], ["O", 0.8976, 0.7186, 0.7959], ["Ga", 0.0725, 0.6594, 0.5373], ["Ga", 0.5179, 0.3687, 0.835], ["O", 0.946, 0.8123, 0.3489], ["Ga", 0.1206, 0.9979, 0.3422], ["O", 0.1175, 0.0207, 0.6366], ["Ga", 0.5487, 0.1665, 0.4897], ["Ga", 0.0998, 0.3596, 0.7257], ["Ga", 0.7073, 0.3804, 0.7471], ["O", 0.5957, 0.4063, 0.3695], ["O", 0.6404, 0.1956, 0.7449], ["O", 0.6521, 0.9145, 0.7705], ["O", 0.8598, 0.5768, 0.4177], ["O", 0.8141, 0.4083, 0.8068], ["O", 0.6959, 0.8815, 0.5078], ["O", 0.9165, 0.8858, 0.5553], ["Ga", 0.3273, 0.9376, 0.5782], ["Ga", 0.2748, 0.5318, 0.5355], ["O", 0.4204, 0.8178, 0.4346], ["Ga", 0.2852, 0.2582, 0.507], ["Ga", 0.3459, 0.0207, 0.8167], ["O", 0.6464, 0.2272, 0.3102], ["Ga", 0.8361, 0.8866, 0.3459], ["O", 0.6844, 0.3371, 0.4554], ["O", 0.1408, 0.8281, 0.5682], ["O", 0.6913, 0.8355, 0.3921], ["O", 0.6414, 0.8117, 0.621], ["Ga", 0.4422, 0.5323, 0.455], ["O", 0.8402, 0.155, 0.2859], ["Ga", 0.67, 0.4839, 0.4358], ["O", 0.9758, 0.6181, 0.8836], ["Ga", 0.2857, 0.4596, 0.8225], ["O", 0.5486, 0.6097, 0.2134], ["O", 0.4398, 0.1279, 0.4274], ["Ga", 0.7759, 0.9064, 0.576], ["O", 0.3191, 0.4547, 0.7393], ["O", 0.9432, 0.9992, 0.8273], ["O", 0.0631, 0.9142, 0.7369], ["O", 0.1757, 0.9163, 0.3905], ["Ga", 0.8718, 0.4374, 0.4598], ["O", 0.2444, 0.5046, 0.8871], ["O", 0.9468, 0.1331, 0.4722], ["Ga", 0.742, 0.7955, 0.456], ["O", 0.6985, 0.4874, 0.2648], ["Ga", 0.9225, 0.3218, 0.811], ["Ga", 0.7989, 0.188, 0.6801], ["O", 0.6085, 0.251, 0.5553], ["O", 0.9117, 0.2889, 0.7349], ["O", 0.4126, 0.3223, 0.558], ["Ga", 0.0572, 0.4773, 0.3629], ["O", 0.1791, 0.9363, 0.842], ["O", 0.1916, 0.6165, 0.5037], ["O", 0.638, 0.8567, 0.8711], ["Ga", 0.0191, 0.2074, 0.298], ["O", 0.5272, 0.0911, 0.2339], ["Ga", 0.4556, 0.746, 0.617], ["O", 0.3586, 0.3582, 0.8401], ["O", 0.4097, 0.5892, 0.3932], ["Ga", 0.8789, 0.7242, 0.7227], ["O", 0.0921, 0.3813, 0.559], ["Ga", 0.7878, 0.1022, 0.5063], ["Ga", 0.8895, 0.5444, 0.6447], ["O", 0.4671, 0.7631, 0.6895], ["Ga", 0.6193, 0.1354, 0.8155], ["H", 0.4918, 0.0267, 0.2057], ["H", 0.7775, 0.7412, 0.2734], ["H", 0.2536, 0.986, 0.2723], ["H", 0.4752, 0.2185, 0.2301], ["H", 0.9877, 0.4902, 0.8834], ["H", 0.0899, 0.4343, 0.8845], ["H", 0.2767, 0.4652, 0.9125], ["H", 0.0536, 0.7017, 0.8728]]}, "structure_after_r2scan": {"lattice_angstrom": [[11.46, 0.0, 0.0], [-5.73, 9.924, 0.0], [0.0, 0.0, 25.578]], "sites_fractional": [["Mo", 0.2091, 0.7755, 0.061], ["Se", 0.8759, 0.4417, 0.9955], ["Se", 0.8752, 0.441, 0.1252], ["Mo", 0.3759, 0.109, 0.06], ["Se", 0.0435, 0.7761, 0.9957], ["Se", 0.0419, 0.775, 0.1257], ["Mo", 0.2084, 0.2737, 0.0602], ["Se", 0.8759, 0.9412, 0.9952], ["Se", 0.8755, 0.9416, 0.1254], ["Mo", 0.3753, 0.6083, 0.0605], ["Se", 0.0422, 0.2746, 0.9953], ["Se", 0.0422, 0.2744, 0.1254], ["Mo", 0.5431, 0.9421, 0.0599], ["Se", 0.2086, 0.6099, 0.996], ["Se", 0.2088, 0.6079, 0.1258], ["Mo", 0.5439, 0.4423, 0.0596], ["Se", 0.2087, 0.1078, 0.995], ["Se", 0.2096, 0.1087, 0.1256], ["Mo", 0.7091, 0.7744, 0.0601], ["Se", 0.3759, 0.4415, 0.9956], ["Se", 0.3753, 0.4401, 0.1247], ["Mo", 0.8757, 0.108, 0.0601], ["Se", 0.5418, 0.7741, 0.9951], ["Se", 0.5424, 0.7755, 0.1246], ["Mo", 0.7096, 0.2744, 0.0596], ["Se", 0.3754, 0.9415, 0.9953], ["Se", 0.377, 0.943, 0.1252], ["Mo", 0.8763, 0.6086, 0.0601], ["Se", 0.5427, 0.2749, 0.9945], ["Se", 0.5445, 0.276, 0.1241], ["Mo", 0.0429, 0.9421, 0.0606], ["Se", 0.7105, 0.6092, 0.9946], ["Se", 0.7102, 0.6081, 0.1248], ["Mo", 0.0424, 0.4414, 0.0605], ["Se", 0.7095, 0.1076, 0.9945], ["Se", 0.7098, 0.1088, 0.125], ["O", 0.5978, 0.0216, 0.4871], ["O", 0.1081, 0.1416, 0.5472], ["Ta", 0.7417, 0.4286, 0.3295], ["O", 0.294, 0.5569, 0.6047], ["O", 0.8242, 0.3115, 0.6311], ["O", 0.4978, 0.2073, 0.6561], ["Ga", 0.8131, 0.5491, 0.8396], ["O", 0.5741, 0.9614, 0.3484], ["O", 0.97, 0.3857, 0.8793], ["O", 0.0746, 0.2957, 0.6516], ["O", 0.9155, 0.8457, 0.451], ["Ga", 0.0071, 0.0055, 0.495], ["O", 0.3602, 0.6357, 0.7969], ["Ga", 0.316, 0.5148, 0.3334], ["O", 0.6081, 0.012, 0.667], ["Ga", 0.4955, 0.799, 0.8212], ["Ga", 0.3225, 0.6044, 0.7261], ["O", 0.1796, 0.0861, 0.4642], ["Ga", 0.027, 0.3038, 0.4826], ["O", 0.5433, 0.3788, 0.7575], ["O", 0.4346, 0.6956, 0.3082], ["Ta", 0.6489, 0.07, 0.2909], ["O", 0.2665, 0.169, 0.3476], ["O", 0.6453, 0.4792, 0.8639], ["O", 0.8292, 0.0275, 0.6803], ["Ga", 0.0193, 0.1956, 0.5913], ["O", 0.2029, 0.6064, 0.3703], ["O", 0.9847, 0.039, 0.3411], ["O", 0.7687, 0.1317, 0.8293], ["O", 0.258, 0.181, 0.711], ["O", 0.1224, 0.2017, 0.248], ["Ga", 0.5022, 0.7828, 0.3736], ["O", 0.9226, 0.475, 0.322], ["O", 0.1252, 0.3647, 0.3321], ["O", 0.1475, 0.5298, 0.7006], ["O", 0.4826, 0.4324, 0.6531], ["Ga", 0.9793, 0.7456, 0.4094], ["Ga", 0.5232, 0.4676, 0.2541], ["O", 0.4577, 0.9397, 0.8206], ["Ta", 0.5263, 0.3352, 0.6063], ["O", 0.3775, 0.414, 0.2992], ["Ga", 0.4925, 0.8282, 0.4993], ["Ta", 0.2017, 0.0077, 0.6921], ["Ga", 0.4018, 0.3574, 0.7162], ["Ga", 0.0072, 0.8372, 0.5992], ["O", 0.0729, 0.698, 0.455], ["O", 0.6308, 0.5951, 0.4657], ["Ga", 0.4827, 0.055, 0.6886], ["Ga", 0.2742, 0.2202, 0.2755], ["O", 0.3514, 0.9993, 0.5106], ["O", 0.9857, 0.3893, 0.4273], ["O", 0.0922, 0.3536, 0.7962], ["O", 0.434, 0.2795, 0.2369], ["O", 0.2266, 0.379, 0.4802], ["O", 0.6074, 0.928, 0.2438], ["O", 0.314, 0.9501, 0.6433], ["O", 0.8752, 0.4995, 0.519], ["O", 0.8397, 0.2649, 0.5069], ["Ga", 0.5613, 0.7535, 0.2538], ["Ga", 0.4119, 0.2506, 0.3887], ["O", 0.1849, 0.0023, 0.2719], ["Ga", 0.2189, 0.676, 0.4351], ["O", 0.9215, 0.7072, 0.6477], ["O", 0.7162, 0.4578, 0.5987], ["O", 0.8351, 0.0735, 0.5732], ["Ga", 0.769, 0.963, 0.8289], ["Ga", 0.1136, 0.4716, 0.6298], ["O", 0.4244, 0.35, 0.4509], ["Ga", 0.7736, 0.3307, 0.5623], ["O", 0.4175, 0.8306, 0.5658], ["O", 0.4352, 0.6307, 0.5099], ["O", 0.3404, 0.9973, 0.7381], ["O", 0.7374, 0.7991, 0.2825], ["O", 0.482, 0.1713, 0.8325], ["O", 0.742, 0.7577, 0.7093], ["Ta", 0.6716, 0.8685, 0.6963], ["O", 0.8114, 0.5127, 0.7082], ["Ga", 0.0083, 0.8837, 0.8061], ["Ga", 0.2652, 0.9898, 0.4473], ["O", 0.0287, 0.5595, 0.6045], ["O", 0.8822, 0.698, 0.7927], ["Ga", 0.0507, 0.6298, 0.5313], ["Ga", 0.501, 0.3483, 0.8315], ["O", 0.9344, 0.7897, 0.346], ["Ga", 0.116, 0.9815, 0.3396], ["O", 0.1097, 0.9979, 0.6306], ["Ga", 0.5344, 0.144, 0.4872], ["Ga", 0.089, 0.3446, 0.724], ["Ga", 0.694, 0.3629, 0.7451], ["O", 0.5754, 0.3981, 0.3692], ["O", 0.6301, 0.178, 0.7393], ["O", 0.6369, 0.8927, 0.7669], ["O", 0.822, 0.5351, 0.4057], ["O", 0.7986, 0.3915, 0.8051], ["O", 0.6833, 0.8629, 0.5054], ["O", 0.9038, 0.8694, 0.5525], ["Ga", 0.3071, 0.9096, 0.5736], ["Ga", 0.2591, 0.5101, 0.5347], ["O", 0.4052, 0.7992, 0.4345], ["Ga", 0.2691, 0.2436, 0.5048], ["Ga", 0.3328, 0.0003, 0.813], ["O", 0.6683, 0.2473, 0.3219], ["Ga", 0.8298, 0.8718, 0.3441], ["O", 0.6648, 0.3142, 0.4559], ["O", 0.1211, 0.8041, 0.5581], ["O", 0.6877, 0.8216, 0.3915], ["O", 0.6271, 0.7905, 0.618], ["Ga", 0.4355, 0.5205, 0.4559], ["O", 0.8381, 0.1512, 0.2942], ["Ga", 0.6385, 0.4541, 0.4374], ["O", 0.9512, 0.6006, 0.886], ["Ga", 0.2673, 0.4421, 0.8252], ["O", 0.5407, 0.6099, 0.218], ["O", 0.4319, 0.1202, 0.4237], ["Ga", 0.7623, 0.8876, 0.5738], ["O", 0.2953, 0.4305, 0.7311], ["O", 0.9305, 0.9826, 0.819], ["O", 0.0479, 0.888, 0.7314], ["O", 0.1628, 0.8958, 0.3915], ["Ga", 0.8509, 0.4131, 0.4556], ["O", 0.2255, 0.4838, 0.8889], ["O", 0.9332, 0.1131, 0.4691], ["Ga", 0.7328, 0.776, 0.4549], ["O", 0.6942, 0.499, 0.274], ["Ga", 0.9095, 0.308, 0.8096], ["Ga", 0.7818, 0.1699, 0.6804], ["O", 0.5873, 0.2236, 0.5537], ["O", 0.9009, 0.2728, 0.7331], ["O", 0.3958, 0.3065, 0.5557], ["Ga", 0.0431, 0.4525, 0.3585], ["O", 0.1647, 0.9173, 0.8364], ["O", 0.1871, 0.6045, 0.5037], ["O", 0.6283, 0.8405, 0.8675], ["Ga", 0.0133, 0.191, 0.2995], ["O", 0.5284, 0.1082, 0.2455], ["Ga", 0.4416, 0.7251, 0.6151], ["O", 0.3405, 0.3368, 0.8295], ["O", 0.4237, 0.5858, 0.3938], ["Ga", 0.8672, 0.7037, 0.719], ["O", 0.0746, 0.363, 0.555], ["Ga", 0.773, 0.0796, 0.5029], ["Ga", 0.8706, 0.5203, 0.6409], ["O", 0.4535, 0.742, 0.6875], ["Ga", 0.6058, 0.1161, 0.8108], ["H", 0.4941, 0.0466, 0.2162], ["H", 0.7673, 0.7414, 0.2669], ["H", 0.2456, 0.9675, 0.2676], ["H", 0.4789, 0.224, 0.2378], ["H", 0.9648, 0.4704, 0.885], ["H", 0.0685, 0.4158, 0.8863], ["H", 0.2618, 0.4541, 0.9166], ["H", 0.0312, 0.6846, 0.8773]]}, "definitions": "The barrier for holes is the channel's valence edge less the insulator's, and that for electrons is the insulator's conduction edge less the channel's. By our own rule, the glass's valence edge passes over one filled level for every 20 anions, which in oxides usually puts it 0.2 to 0.7 eV under the highest, and with nitrogen can put it further. Its conduction edge passes over up to as many empty levels that are spread over fewer than ten atoms.", "run_times": ["r²SCAN and HSE06 on the channel in our DFT code, 2 runs (3 to 12 atoms): 10 to 58 s each on 16 vCPUs (AMD EPYC).", "melt, quench and vibrations of the glass with PET-MAD, 6 runs (120 atoms): 2,611 to 5,065 s each on 4 vCPUs (AMD EPYC).", "r²SCAN relaxation of the glass in our DFT code, 6 runs (120 atoms): 136 to 478 s each on 16 vCPUs (AMD EPYC, Intel Xeon).", "levels of the glass in our DFT code, once with HSE06 and twice with dielectric-dependent PBE0, 6 runs (120 atoms): 366 to 683 s each on 16 vCPUs (AMD EPYC).", "melt and quench of the film with PET-MAD, 16 runs (152 atoms): 1,790 to 2,991 s each on 4 vCPUs (AMD EPYC).", "relaxation of the sheet on the film with PET-MAD and D3, 16 runs (188 atoms): 511 to 848 s each on 4 vCPUs (AMD EPYC).", "r²SCAN+rVV10 relaxation of the stack in our DFT code, 16 runs (188 atoms): 92 to 250 s each on 16 vCPUs (AMD EPYC, Intel Xeon)."]}